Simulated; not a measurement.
{"film": "amorphous In–Zn oxide (In:Zn = 5:1)", "defect": "one F in place of an O", "series": "F atoms in place of O in amorphous In–Zn oxide (In:Zn = 5:1), from site to site", "method": "Plane-wave PAW DFT in our DFT code, at the one k-point (¼, ¼, ¼) and at the film's own fixed lattice. r²SCAN found the structures, with the middle of a smooth cutoff at 330 eV in the searches and then at 540 eV. HSE06, DD-PBE0 and HISS are single points at those structures, at 510 eV. DD-PBE0 has 1/ε∞ = 0.244 of exact exchange, by the film's calculated ε∞, and HISS is a double range-separated hybrid. An even number of electrons was relaxed without spin, and then tested for a lower magnetic state in r²SCAN, but not in the hybrids. \"HSE06, relaxed\" is no single point, but has each structure converged again in HSE06. At each charge DFT relaxed starting structures about the site. Where a first round of those gave a form of the wanted sort, with an even number of electrons, a learned potential proposed more. The lowest form of that sort was taken, which needn't be the lowest in the cell. Where hops were searched, it then settled, step by step, into any lower minimum that it reaches with its charge kept, either over less than 0.2 eV or, if that minimum is no hop away, by a way no higher than its lowest hop. The film wasn't annealed about it. At +1 it's the ion F⁻ at the chosen O's site, or within 2.5 Å of it. At −1, r²SCAN searched for a form that traps two further electrons on metals, of which one lies within 4.2 Å of that site or of the ion. Where there is none, or the level (+1/−1) lies over the conduction edge, it's a shallow donor as far as this search shows, and any such trap is at most metastable. Its starts had the ion at or beside its site, so that form and level are for an ion that has had no time to diffuse away. Parting into a neutral vacancy and a distant ion is often lower, and is estimated apart, where both were calculated. That adds the vacancy's formation energy to that of the added ion that is its cell's lowest in r²SCAN, with no interaction or barrier. Charge 0 wasn't searched, since all three traps of one electron that we tested gave it to the band in a larger cell. A formation energy has the Fermi level at the same method's conduction edge, counts F from ½F₂ and O from ½O₂ at rest, and has Kumagai and Oba's correction for a charge's images. A level (q/q′) is the Fermi level at which those charges' lowest forms tie. Unless they say otherwise, levels are counted from the same method's conduction edge in the perfect cell, with its atoms at rest, so a positive one is in the band. The valence edge is that cell's highest filled level, and a level under it means that the holes would rather be in the band. Two charges' forms may lie at different places, and what is calculated from both then includes the energy of that move. The edges are from a 2×2×2 mesh through Γ. Electrons that spread over more than a quarter of the atoms are the band's, and give no value. Atoms' charges and spins, lengths and harmonic wavenumbers are r²SCAN's, the last with all but the defect's own atoms held. A free energy adds the ideal gases, those atoms' modes and an O₂'s spin states, less the chosen O's three modes for each O of the film that those atoms include or replace, and no other change in the film's vibrations or edges. To see whether the glass itself had relaxed, each of r²SCAN's forms was undone and relaxed, which can miss a gain. A form one hop away wasn't, and may include one. It's the end of a hop that was recorded, and others may end lower. In, Ga and Zn count as bonded to O, F or N within 2.65, 2.35 and 2.5 Å, and to Cl within 0.35 more. Two anions are bonded within 2.1 Å, or 2.3 with Cl. A metal's count of O leaves out an added O₂. Its bond to O is broken or made if it passes that length by 0.15 Å on both sides. Coordinates are in Å from the middle of the defect's anions, or from the O that has most of a lone hole, as are a form's distances to the chosen site and to other forms. The film's change leaves out any atom that is added or taken out, with its bonds.", "film's_making": "The film is modelled by 7 cubic, periodic and stoichiometric cells of 174 atoms, with no surface and no hydrogen of their own. A learned potential cooled each from a melt, at 30 K/ps from 1,900 to 700 K, at no pressure. Most compositions were cooled more slowly, but those like this one then tend to crystallise. 1 more of this film's cells was dropped for beginning to crystallise. r²SCAN relaxed the cells to zero pressure, though a cube keeps a shear stress of about 1 GPa, and aged them: it put a vacancy (neutral, and +2) or a proton at each O, or a hydride beside each metal atom, relaxed, undid that and relaxed again, and kept any form that was over 0.04 eV lower with no O–O or metal–metal bond. A wider search can still find lower ones. A sputtered or ALD film isn't made so, and its structure may differ.", "known_errors": "At 30 sites of ten such defects in three compositions, r²SCAN's search was repeated with up to twice the starts and other random shakes. Of their 55 forms, 51 kept their energy within 0.05 eV. The other four differed by 0.3 to 0.5 eV (20 to 35% of r²SCAN's mean gap), two each way, so a search can miss a lower form. The two that fell were among the five traps beside F or Cl, so the level (+1/−1) may well be too high, there by 0.15 eV. In cells four times as large, relaxed again in r²SCAN at the lower cutoff and with no new search, 55 formation energies moved by 0.13 eV, and 39 levels by 0.12 (root mean squares; both about 9% of that gap). Those of charged added O, of two holes and of two trapped electrons moved by up to 0.5. At the same structures, 16 r²SCAN levels differed in VASP by 0.04 eV, and 47 formation energies by 0.08 (root mean squares; 3 and 6% of that gap). From each method's conduction edge, 27 two-electron levels of added O, and of N, F or Cl in an O's place, lay on average 0.60 eV higher in r²SCAN than in the RPA with G₀W₀'s edge, and 0.42 higher in HSE06 (20 and 14% of G₀W₀'s gap). DD-PBE0's and HISS's differed from the RPA's by 2 and 4% of it (root mean squares).", "lab_check": "No energy or level of this defect in an amorphous film was compared with a measurement, so those and their trends with composition are unchecked. In crystals, the enthalpies of making ZnF₂ and GaF₃ from their metals' oxides and F₂, with O₂ given off, were compared with measured ones, at 298 K and with r²SCAN's harmonic modes. HSE06's were 2.5% off (0.05 eV for each F; a root mean square), within our bar of 0.2 eV, r²SCAN's and DD-PBE0's 3%, and HISS's 6%. In crystalline In₂O₃ and ZnO, r²SCAN's search found no form that traps further electrons. That agrees with measured films of In₂O₃ and (Mg,Zn)O, in which F is a shallow donor, though most of their F gives no carrier. HSE06's gap of amorphous InGaZnO₄ is 21% under measured ones, and DD-PBE0's and HISS's are 8 to 9% over.", "cell": {"atoms": "In60 Zn12 O102", "side_Å": 13.3, "film's_density_g/cm³": 6.63}, "site": "cell 1, site 137 (In3), an O that was chosen at random, apart from its cell's others", "that_O_in_the_perfect_film": {"its_metals_(and_how_many_O_each_has)": "In at 2.06 Å (5 O), In at 2.13 Å (5 O), In at 2.24 Å (6 O)", "Bader_charge_e": -1.3, "electron's_potential_energy_over_the_mean_at_O_eV": 0.32, "atoms_within_3.5_Å_of_it_xyz": "O 0.00 0.00 0.00; In -0.64 0.69 1.84; In 1.72 0.24 -1.24; In -2.14 -0.51 -0.45; O 1.05 -1.48 -2.34; O 0.58 -0.85 2.81; O -2.62 1.21 0.83; O 1.24 -2.63 0.78; O -2.40 -1.27 1.52; In 0.22 -2.95 -1.01; O -2.02 0.51 -2.34; O -1.60 -2.14 -1.73; In 2.48 -1.06 1.71; O -0.32 3.11 -0.63; O 3.08 -1.00 -0.28; O 0.36 2.57 2.21; O 1.41 1.70 -2.68; Zn -0.20 -2.64 2.26; In -0.69 -0.93 -3.29"}, "cell's_gap_eV": {"r²SCAN": 0.87, "HSE06": 1.89, "DD-PBE0": 2.52, "HISS": 2.82, "HSE06, relaxed": 1.94}, "calculated_static_permittivity_in_the_correction": 15.4, "charges": [{"charge": "+1", "starting_structures": "26", "it_is": "a fluoride ion", "its_anions": [{"atom": "F", "its_metals_(and_how_many_O_each_has)": "In at 2.17 Å (5 O), In at 2.18 Å (4 O)", "Bader_charge_e": -0.81}], "from_the_chosen_site_Å": 0.61, "film's_change": {"furthest_move": "O by 0.63 Å", "move_over_0.5_Å": "1 O", "bonds_broken": "1 In–O", "bonds_made": "2 Zn–O"}, "atoms_within_3.5_Å_xyz": "F 0.00 0.00 0.00; In -1.26 0.28 1.74; In 1.51 -0.02 -1.58; In 1.99 -1.32 1.47; O 0.10 -1.11 2.64; O 0.72 -2.86 0.54; O 0.50 -1.67 -2.45; O -0.26 2.18 2.06; O 2.65 -1.34 -0.52; In -2.83 -0.84 -0.67; O -0.85 2.79 -0.87; O -2.31 -1.64 1.16; O 2.42 1.87 -0.62; In 1.77 2.48 1.30; O 0.95 1.43 -2.92; O -3.24 0.81 0.65; O 2.57 0.67 2.12; In -0.32 -3.24 -1.22; O -2.49 0.24 -2.43", "its_own_atoms'_wavenumbers_cm⁻¹": [406, 187, 113], "formation_energy_eV": {"r²SCAN": -1.88, "HSE06": -1.81, "DD-PBE0": -1.52, "HISS": -1.57, "HSE06, relaxed": -1.76}, "of_which_the_images'_correction_in_r²SCAN_eV": 0.07, "to_add_for_a_free_energy_eV": {"against": "1 bar of F₂ and 0.2 bar of O₂", "100 °C": -0.08, "250 °C": -0.11, "400 °C": -0.14}}, {"charge": "−1", "starting_structures": "42, of which 32 shared their charge with a band, or had no bond to hold it", "it_is": "a fluoride ion, with two electrons trapped near it", "its_anions": [{"atom": "F", "its_metals_(and_how_many_O_each_has)": "In at 2.16 Å (5 O), In at 2.18 Å (4 O), In at 2.57 Å (6 O)", "Bader_charge_e": -0.82}], "trapped_electrons": {"of_the_highest_filled_level": "In with 4 O has 18% (and gains 0.62 e), In with 3 O has 17% (and gains 0.53 e)", "closest_of_those_metals": "In–In at 2.89 Å, against 3.54 in the perfect film"}, "from_the_chosen_site_Å": 0.81, "film's_change": {"furthest_move": "O by 1.82 Å", "move_over_0.5_Å": "1 O", "bonds_broken": "3 In–O", "bonds_made": "3 In–O"}, "atoms_within_3.5_Å_xyz": "F 0.00 0.00 0.00; In -1.44 0.33 1.57; In 1.36 -0.04 -1.71; In 1.75 -1.30 1.36; O -0.12 -1.12 2.51; O 2.40 -1.42 -0.62; O -0.37 2.23 1.88; O 0.48 -2.87 0.48; O 2.32 1.83 -0.73; O 0.33 -1.73 -2.53; In -2.93 -0.54 -1.00; O -0.98 2.86 -0.95; In 1.67 2.48 1.16; O 2.41 0.66 2.06; O -2.82 -1.48 0.99; O 0.81 1.43 -3.00", "its_own_atoms'_wavenumbers_cm⁻¹": [414, 198, 131], "trapped_electrons'_Kohn–Sham_level_from_the_conduction_edge_eV": {"r²SCAN": -0.21, "HSE06": -0.73, "DD-PBE0": -1.34, "HISS": -1.25, "HSE06, relaxed": -0.85}, "formation_energy_eV": {"r²SCAN": 1.61, "HSE06": 1.46, "DD-PBE0": 1.19, "HISS": 1.26, "HSE06, relaxed": 1.4}, "of_which_the_images'_correction_in_r²SCAN_eV": 0.03, "to_add_for_a_free_energy_eV": {"against": "1 bar of F₂ and 0.2 bar of O₂", "100 °C": -0.07}}], "between_the_charges'_forms_in_r²SCAN_Å": {"+1 and −1": 0.2}, "levels_from_the_conduction_edge_eV": {"(+1/−1)": {"r²SCAN": 1.75, "HSE06": 1.64, "DD-PBE0": 1.35, "HISS": 1.41, "HSE06, relaxed": 1.58}}, "stablest_of_these_charges_at_the_conduction_edge,_before_any_hop": {"r²SCAN": "+1", "HSE06": "+1", "DD-PBE0": "+1", "HISS": "+1", "HSE06, relaxed": "+1"}, "those_methods_agree_on_it": true, "formation_energy_of_this_site's_bare_vacancy,_before_any_settling_elsewhere,_by_charge_eV": {"0": {"r²SCAN": 3.35, "HSE06": 3.08, "DD-PBE0": 3.11, "HISS": 3.48, "HSE06, relaxed": 3.08}}, "energy_of_filling_it_from_½F₂,_with_electrons_at_the_conduction_edge_eV": {"from charge 0 to +1": {"r²SCAN": -5.24, "HSE06": -4.89, "DD-PBE0": -4.62, "HISS": -5.05, "HSE06, relaxed": -4.84}}, "if_it_parts_into_that_vacancy_and_a_distant_ion": {"added_ions_compared_in_this_cell": 2, "formation_energy_of_the_lowest_at_−1_eV": {"r²SCAN": -3.21, "HSE06": -3.13, "DD-PBE0": -3.42, "HISS": -3.87, "HSE06, relaxed": -3.17}, "its_sum_with_the_neutral_vacancy's_eV": {"r²SCAN": 0.14, "HSE06": -0.05, "DD-PBE0": -0.32, "HISS": -0.39, "HSE06, relaxed": -0.08}, "that_sum_over_the_searched_form_at_−1_eV": {"r²SCAN": -1.47, "HSE06": -1.51, "DD-PBE0": -1.5, "HISS": -1.65, "HSE06, relaxed": -1.48}, "level_(+1/−1)_with_that_sum,_from_the_conduction_edge_eV": {"r²SCAN": 1.01, "HSE06": 0.88, "DD-PBE0": 0.6, "HISS": 0.59, "HSE06, relaxed": 0.84}, "note": "The bare vacancy is shallow in r²SCAN, so the band may take its electrons."}, "notes": ["At charge −1, in r²SCAN, the highest filled level lies over the conduction edge or within 0.3 eV of it, so in a larger cell the band may take its electrons.", "In r²SCAN, HSE06, DD-PBE0, HISS and relaxed HSE06 it's a shallow donor here, unless the ion can leave its site behind, and this form at −1 is at most metastable."], "note_on_the_runs": "A run of rough relaxations has up to four, with the time of all and the steps of the longest.", "run_times": ["rough r²SCAN relaxations of a search, in our DFT code, 28 runs (174 atoms): 126 to 2,503 s each on 4 vCPUs (AMD EPYC, Intel Xeon).", "relaxations with a learned potential, and not DFT (174 atoms): 6 s on one shared H100.", "r²SCAN relaxation and single point, in our DFT code, 3 runs (174 atoms): 323 to 602 s each on 8 vCPUs (AMD EPYC, Intel Xeon).", "single points in HSE06, DD-PBE0, HISS, with the search for lower states, in our DFT code, 2 runs (174 atoms): 1,161 to 1,167 s each on 16 vCPUs (AMD EPYC, Intel Xeon).", "HSE06 relaxation and single point, in our DFT code, 2 runs (174 atoms): 1,476 to 1,577 s each on 16 vCPUs (Intel Xeon).", "r²SCAN force constants by finite differences, in our DFT code, 3 runs (174 atoms): 223 to 638 s each on 8 vCPUs (AMD EPYC, Intel Xeon).", "the molecule F₂ in each method, with its modes, in our DFT code (2 atoms): 262 s on 8 vCPUs (AMD EPYC 9755).", "the molecule O₂ in each method, in our DFT code (2 atoms): 76 s on one H200.", "rough r²SCAN relaxations of a search, in our DFT code (174 atoms): 17 s on one H200.", "r²SCAN relaxation and single point, in our DFT code (174 atoms): 19 s on one H200.", "single points in HSE06, DD-PBE0, HISS, with the search for lower states, in our DFT code (174 atoms): 64 s on one H200.", "HSE06 relaxation and single point, in our DFT code (174 atoms): 21 s on one H200.", "single points in r²SCAN, HSE06, DD-PBE0, HISS, with the search for lower states, in our DFT code (174 atoms): 143 s on one H200.", "single points in HSE06, with the search for lower states, in our DFT code (174 atoms): 45 s on one H200."]}